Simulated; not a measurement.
{"formula": "Ge(SeO3)2", "space_group": "P2_1/c", "property": "orbital make-up of the electronic states", "method": {"name": "r²SCAN, with Löwdin's projections of the states", "program": "our DFT code", "known_error": "In our tests on 61 crystals, our DFT code and VASP agreed within 0.05 eV on a centre and 1 point on a share nine times in ten, but another choice of orbitals often changes a share by 10 to 60% of itself, and typically moves a centre by 0.1 eV, or by 0.3 for an early metal's d and 0.7 for a metal's p."}, "notes": ["Our DFT code projects the states on free atoms' orbitals, made orthogonal by Löwdin's method, and our own script averages over energy, so counts and shares are approximate.", "A shell's centre is the mean energy of the middle 80% of its filled states, over all its element's atoms, and its marks are the means around their 10% and 90% points. Its count includes its share of the bonds, so a formally empty shell has one too.", "What a shell has below the lowest energy that is counted, as in the 2s bands of N, O and F, is left out, so its count can be short.", "Energies are from the valence-band top, and states are counted down to −12 eV, or −17 for Ge 4s. A shell may have gaps between its marks, so its centre is a mean and needn't be a level. Weight in a distant band can pull a mark far out, and the centre too.", "The shares of the highest filled and the lowest empty state are means over any states that are degenerate with them. Those within 0.3 eV can differ, since a flatter band nearby can outweigh that state.", "The rest of the states lies in shells that aren't named, such as most elements' outer s, or in no orbital, as between the atoms.", "These states are calculated without spin–orbit coupling, which would split Se 4p.", "The remaining notes are on the crystal's structure and ground state.", "The gap in r²SCAN is typically 20 to 30% too narrow, by our tests."], "structure": {"cell": {"a": 5.067, "b": 6.88, "c": 8.831, "beta": 124.12}, "sites": [["Ge", "2a", 0, 0, 0], ["Se", "4e", 0.3103, 0.1727, 0.7964], ["O", "4e", 0.1951, 0.0891, 0.242], ["O", "4e", 0.2883, 0.7127, 0.5873], ["O", "4e", 0.284, 0.1605, 0.9829]], "relaxed_in": "r²SCAN", "starting_structure": "a calculated one from the Materials Project"}, "values": {"filled_shells": {"Ge 4s": {"electrons_per_atom": 0.6, "centre_eV": -8.4, "lower_mark_eV": -11.6, "upper_mark_eV": -4.7}, "Ge 4p": {"electrons_per_atom": 1.0, "centre_eV": -5.38, "lower_mark_eV": -9.5, "upper_mark_eV": -2.4}, "Se 4p": {"electrons_per_atom": 2.1, "centre_eV": -4.51, "lower_mark_eV": -6.9, "upper_mark_eV": -0.8}, "O 2p": {"electrons_per_atom": 4.9, "centre_eV": -2.51, "lower_mark_eV": -6.8, "upper_mark_eV": -0.4}}, "shares_within_0.3_eV_of_the_valence_band_top_percent": {"O 2p": 84, "Se 4p": 8, "the rest": 8}, "shares_within_0.3_eV_of_the_conduction_band_bottom_percent": {"Ge 4s": 30, "Se 4p": 27, "O 2p": 23, "Ge 4p": 1, "the rest": 20}, "shares_of_the_highest_filled_state_percent": {"O 2p": 85, "Se 4p": 7, "the rest": 8}, "shares_of_the_lowest_empty_state_percent": {"Ge 4s": 38, "O 2p": 22, "Se 4p": 20, "the rest": 21}}, "ground_state": {"method": "r²SCAN", "program": "our DFT code", "energy_above_hull_meV_per_atom": 0, "magnetic_order": "none"}, "run_times": {"this_property": ["Our DFT code, r²SCAN single point with density of states (18 atoms, 80 k-points, 704-point k-mesh for the density of states): 20 s on 16 vCPUs (AMD EPYC)."]}}